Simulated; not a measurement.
{"formula": "Cs4Pm3TmS8", "space_group": "R-3m", "property": "relaxed structure and formation energy", "method": {"name": "r²SCAN+rVV10", "program": "our DFT code"}, "notes": ["A learned potential took the relaxation's first steps, and DFT finished it. No distortion of lower symmetry was looked for, except any that an order of spins or orbitals brings, so the crystal may be unstable against one.", "The hull is built from a list of measured and predicted phases of these elements, in the same method. Most of those were relaxed by a learned potential and then loosely by DFT, which in a few left the potential's cell as it was.", "The density takes Pm's mass number as 145.", "A label such as Cs1 counts that element's sites, in the structure's order.", "The formation energy is relative to bcc Cs, double hcp Pm, hcp Tm (taken without spin, though weak 5d moments would lower that metal by about 25 meV per atom in r²SCAN with 4f frozen) and orthorhombic S₈.", "Our list of phases has no other structure of this formula, so none was compared.", "Pm and Tm are calculated as trivalent, with their 4f electrons held in the core, so those moments and levels are left out. Their PAW files are pslibrary's, regenerated with an added f projector that was set by agreement with VASP.", "Holding 4f in the core leaves false steps in formation energy from one lanthanide to the next. The energy above the hull mostly cancels these steps. A frozen 4f shell overstates the lanthanides' contraction. In our r²SCAN tests against measured cells, insulators' volumes were typically 2% too large with Pr or Nd and 1 to 2% too small with Dy to Tm, against 0.5% too large with Y, La or Lu. Tm's empty 4f level may really lie below the conduction band, and narrow the gap.", "Promethium has no stable isotope, so this crystal is radioactive.", "The gap in r²SCAN+rVV10 is usually too narrow, unless a real 4f level lies inside it."], "caution": "Some of these results are doubtful; see the notes after them.", "structure": {"cell": {"a": 8.261, "c": 24.122}, "sites": [["Cs", "3a", 0, 0, 0], ["Cs", "9e", 0.5, 0, 0], ["Pm", "9d", 0.5, 0, 0.5], ["Tm", "3b", 0, 0, 0.5], ["S", "6c", 0, 0, 0.2295], ["S", "18h", 0.1619, 0.8381, 0.5616]], "relaxed_in": "r²SCAN+rVV10", "before_relaxation": {"source": "a calculated one from the Alexandria database", "space_group": "R-3m", "cell": {"a": 8.357, "c": 24.259}, "sites": [["Cs", "3a", 0, 0, 0], ["Cs", "9e", 0.5, 0, 0], ["Pm", "9d", 0.5, 0, 0.5], ["Tm", "3b", 0, 0, 0.5], ["S", "6c", 0, 0, 0.2288], ["S", "18h", 0.1623, 0.8377, 0.561]]}}, "values": {"formation_energy_eV_per_atom": -2.147, "energy_above_hull_meV_per_atom": 8, "band_gap_eV": 2.37, "density_g_per_cm3": 4.86, "volume_Å3_per_atom": 29.7, "magnetic_order_without_4f_moments": "none", "dimensions_of_bonding": 3, "is_polar": false, "nearest_neighbours_Å": {"Tm–S": 2.75, "Pm–S": 2.83, "Cs–S": 3.46}, "neighbours": {"Cs1": "6 S at 3.53 Å", "Cs2": "6 S at 3.46 Å", "Pm": "6 S (2 at 2.83 and 4 at 2.84 Å) [PmS₆ octahedron, angles 83 to 97°]", "Tm": "6 S at 2.75 Å [TmS₆ octahedron, angles 86 to 94°]", "S1": "3 Pm at 2.83 Å and 3 Cs at 3.46 Å", "S2": "1 Tm at 2.75 Å, 2 Pm at 2.84 Å and 3 Cs (2 at 3.46 and 1 at 3.53 Å)"}, "lowest_mixture_of_other_formulas": [{"formula": "CsPmS2", "space_group": "P6_3/mmc", "share_of_atoms": 0.75, "formation_energy_eV_per_atom": -2.147, "structure_is_by_analogy": true}, {"formula": "CsTmS2", "space_group": "P6_3/mmc", "share_of_atoms": 0.25, "formation_energy_eV_per_atom": -2.178, "structure_is_from": "the Materials Project"}], "energy_above_that_mixture_meV_per_atom": 8}, "notes_on_the_results": {"notes": ["Through its 6 S, Pm shares edges with 4 Pm and 2 Tm. Through its 6 S, Tm shares edges with 6 Pm. That count leaves out Cs.", "No moments survive from a start with parallel spins.", "Whether the band gap is direct is left open, since the calculated cell is nearly 4 copies of a smaller one, whose bands it folds together."], "on_the_method": {"known_error": "On compounds with a large volume per atom in our tests, it missed measured formation enthalpies by 0.06 eV per atom and volumes by 1.7% on average. Its competing phases and elements may have used any of our builds. Put on one zero, their energies agreed within 0.13 meV per atom in nine of ten, but about one magnetic run in fifty ended in another state."}}, "run_times": {"relaxation_and_ground_state": ["The learned potential PET-OMat, first guess at the structure, which DFT may not use (16 atoms): 15 s on 4 vCPUs (Intel Xeon).", "Our DFT code, r²SCAN+rVV10 single point (16 atoms, 25 k-points, spin-polarised): 28 s on 4 vCPUs (Intel Xeon).", "Our DFT code, r²SCAN+rVV10 single point (16 atoms, 108 k-points): 11 s on 16 vCPUs (Intel Xeon).", "Our DFT code, r²SCAN+rVV10 relaxation (16 atoms, 25 k-points, 4 steps): 15 s on 16 vCPUs (Intel Xeon).", "Our DFT code, r²SCAN+rVV10 single point with band energies (16 atoms, 25 k-points, bands at 28 k-points): 17 s on 16 vCPUs (Intel Xeon).", "Our DFT code, r²SCAN+rVV10 single point with band energies (16 atoms, 25 k-points, bands at 3 k-points): 14 s on 4 vCPUs (Intel Xeon).", "Together these used 15 vCPU-minutes."]}}